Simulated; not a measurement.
{"formula": "Ca3NiSn4", "space_group": "Pmmn", "property": "optical response and colour of a metal", "method": {"name": "r²SCAN", "program": "dft", "known_error": "In our tests on 21 metals, its reflectance near 633 nm missed the measured one by 4 percentage points in the median, but by 19 to 28 in copper, TiN and AuAl₂, and in an earlier test by 38 in VN."}, "notes": ["The spectrum is that of independent particles, without local fields or spin–orbit coupling. The free electrons' damping isn't calculated, but taken as 0.1 eV. The transitions between bands are smeared by 0.1 eV, and their lifetimes, which would smooth peaks and dips, are left out.", "A reflectance is a flat surface's at normal incidence, and the colour is that of its mirror reflection in daylight. They and ε are means over polarisations. The film is free-standing and has that mean ε, and the sunlight is AM1.5G. The sphere is far smaller than the wavelength, and a value for a range is a mean over photon energy. The dip is the lowest clear local minimum from 390 to 750 nm, and its place is only rough.", "The lowest plasmon is taken as the first energy at which ε₁ rises through zero with an ε₂ under 2, or under 5 if that zero is sharp. The strongest peak of energy loss can lie far higher. Over 8 eV ε₁ often grazes zero, so the plasmon can be many eV wide, and another zero could have counted. Its energy hasn't been tested against measurement."], "structure": {"origin_choice": 2, "cell": {"a": 6.02, "b": 11.258, "c": 6.172}, "sites": [["Ca", "2a", 0.25, 0.25, 0.0439], ["Ca", "4e", 0.25, 0.5101, 0.6614], ["Ni", "2b", 0.25, 0.75, 0.8267], ["Sn", "4e", 0.25, 0.6004, 0.1441], ["Sn", "4f", 0.0074, 0.25, 0.5123]], "relaxed_in": "r²SCAN", "starting_structure": "a calculated one from the Alexandria database"}, "values": {"unscreened_plasma_energy_of_free_electrons_eV": 2.95, "least_unscreened_plasma_energy_over_polarisations_eV": 2.58, "polarisation_of_plasmon_and_onset": "along a", "lowest_plasmon_eV": 12.62, "interband_onset_eV": null, "reflectance_percent": {"450 nm": 52, "550 nm": 50, "633 nm": 48, "650 nm": 49}, "permittivity_at_633_nm": {"ε1": 1.2, "ε2": 15}, "dip_in_reflectance": {"wavelength_nm": 610, "reflectance_percent": 47}, "interband_ε2": {"0.5 eV": 63, "0.75 eV": 42, "1 eV": 29, "1.25 eV": 24, "1.5 eV": 20, "2 eV": 15, "3 eV": 13, "5 eV": 6.6}, "colour_CIELAB": {"L*": 75, "a*": 0, "b*": -2, "C*": 2}, "sunlight_absorbed_by_an_opaque_piece_percent": 45, "daylight_through_a_10_nm_film_percent": 27, "width_of_hyperbolic_range_eV": 0.0, "absorption_of_a_small_sphere_in_water_um2_per_um3": {"400 to 700 nm": 16, "700 to 1350 nm": 6.5}, "mean_interband_ε2_from_800_to_2500_nm": 33}, "ground_state": {"method": "r²SCAN", "program": "dft", "energy_above_hull_meV_per_atom": 125, "magnetic_order": "none"}, "notes_on_the_results": {"notes": ["The free electrons' plasma energy is 2.95 eV (3.4 along a, 2.8 along b and 2.6 along c). The plasmon is given for light polarised along a, where the crystal conducts best. That polarisation's ε₁ first rises through zero at 2.03 eV, but with an ε₂ of 16 that is too damped to count as a plasmon. The lowest zero that is sharp, or has little loss, is the plasmon at 12.62 eV.", "For light polarised along a, the ε₂ of the transitions between bands is already over 1 at 0.3 eV, the lowest energy that is looked at, so no onset is given. A clear window, in which it stays under 1 just above the plasmon, is looked for only where the plasmon lies under 5 eV.", "At 633 nm, by axis, ε is −0.91 + 15i along a, 2.3 + 13i along b and 2.3 + 18i along c. Depending on the polarisation, it reflects 51% along a, 44% along b and 50% along c, a contrast of 7 points.", "The absorption of a small sphere of it in water has no strong, clear peak between 0.5 and 5 eV, but rises to 81 μm² per μm³ by 5 eV. The sphere's plasmon needs ε₁ near −3.5 and a small ε₂.", "From 2.19 eV to 3.44 eV, ε₁ is negative for one polarisation and positive for another, and that is the widest of several such stretches. But to count as hyperbolic it has to be larger in size than ε₂ in both, and no such range is 0.05 eV wide. Within that stretch it comes nearest at 3.04 eV, where ε is −6.3 + 12i along a, 2.1 + 11i along b and −4.5 + 14i along c."]}, "run_times": {"this_property": ["r²SCAN single point with independent-particle optics (16 atoms, 150 k-points, 75-point k-mesh for the optics, 261 bands, k·p interpolation between the k-points): 96 s on 16 vCPUs (Intel Xeon)."]}}